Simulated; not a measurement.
{"formula": "BaCuSeF", "space_group": "P4/nmm", "property": "point defect", "of": {"defect": "Se on F's site"}, "method": {"name": "r²SCAN supercell at one k-point, searched from several starting structures in PBEsol, corrected for its size, and set against HSE06's band edges", "program": "VASP 6.6.1, with our DFT code for the band edges and the permittivity, and pydefect 0.10.1 for the correction", "known_error": "This sort of defect wasn't checked systematically, but donors' levels deeper than 0.1 eV were 0.4 eV from measured ones on average, and anion vacancies' 0.6 eV; formation energies were 0.5 eV off for Schottky and Frenkel pairs, nearly all in halides, and a like calculation of neutral oxygen vacancies was 0.8 eV off."}, "notes": ["Charges from +1 to −1 were calculated, in a supercell of 64 atoms whose images lie 11.9 Å apart. There, at one mean-value k-point, away from Γ, VASP relaxed six defect structures with PBEsol, and then, with r²SCAN, the best at each charge that the defect held. A relaxation stops, often at its first step in the second functional, once it is predicted to gain under 4 meV more in the first or 8 meV in the second, and that gain is counted. One that runs out of steps may have up to 50 meV left. The size correction (after Kumagai and Oba) uses a static permittivity of 12.3 to 13.3 by axis.", "F₂ is taken as no richer than at 1000 K and 1 bar, and all else is at 0 K.", "The remaining notes are on the crystal's structure and ground state.", "r²SCAN puts Cu's and Ag's filled d levels too high, so such a compound's gap is typically 0.6 to 1.1 eV too narrow, and can close."], "caution": "Some of these results are doubtful; see the notes after them.", "structure": {"origin_choice": 2, "cell": {"a": 4.221, "c": 9.17}, "sites": [["Ba", "2c", 0.25, 0.25, 0.3288], ["Cu", "2a", 0.75, 0.25, 0], ["Se", "2c", 0.25, 0.25, 0.8483], ["F", "2b", 0.75, 0.25, 0.5]], "relaxed_in": "r²SCAN", "starting_structure": "a calculated one from the Materials Project"}, "values": {"host_band_gap_eV": 2.55, "stable_charges": [0, -1], "transition_levels": [{"charges": "0/-1", "above_valence_band_eV": 0.1, "below_conduction_band_eV": 2.45, "kind": "shallow acceptor"}], "formation_energy_with_fermi_level_at_valence_band_top_eV": {"0": 3.49, "-1": 3.59}, "formation_energy_with_fermi_level_in_mid_gap_eV": 2.31, "growth_for_these_energies": {"favours_the_defect": "most", "chemical_potentials_from_elements_at_0_K_eV": {"Se": -0.17, "F": -3.95}, "in_equilibrium_with": ["solid BaCuSe₂ (structure by analogy)"]}, "opposite_growth": {"chemical_potentials_from_elements_at_0_K_eV": {"Se": -0.48, "F": -4.02}, "in_equilibrium_with": ["elemental Cu", "solid BaF₂ from the Materials Project"], "adds_to_formation_energy_eV": 0.24}}, "ground_state": {"method": "r²SCAN", "program": "our DFT code", "energy_above_hull_meV_per_atom": 0, "magnetic_order": "none"}, "notes_on_the_results": {"notes": ["Aligned by the mean electrostatic potential, HSE06's valence-band top lies 0.64 eV below r²SCAN's, and its conduction-band bottom 0.16 eV above r²SCAN's, whose gap is 1.75 eV with the supercell's settings. Unless it is said below, a deep level stays put while those edges move, so its depth changes by that edge's shift.", "The level (0/−1) is shallow: no deeper state of its hole was found by a search that began in PBEsol, and a hydrogen-like model with a calculated band mass of 1.2 free-electron masses binds it by roughly 0.099 eV.", "At a charge of −1, it has 4 Ba at 2.87 Å and 4 F at 3.13 to 3.16 Å, where F had 4 Ba at 2.63 Å and 4 F at 2.99 Å.", "Only the nearest neighbours are listed, so longer bonds may be left out. HSE06 often makes so wide a gap too narrow, by a few tenths of an eV or, in the widest, by over 2 eV, so levels may lie further from one edge or both than is given, and one just inside the true gap may be missed. The edges' error also passes into the formation energies of charged states, and of those with a shallow or localised carrier."]}, "run_times": {"this_property": ["Our DFT code, r²SCAN single point (8 atoms, 64 k-points): 8 s on 4 vCPUs (AMD EPYC).", "Our DFT code, HSE06 single point (8 atoms, 64 k-points): 27 s on 16 vCPUs (AMD EPYC).", "Our DFT code, r²SCAN single point with band energies (8 atoms, 128 k-points, bands at 4 k-points): 11 s on 4 vCPUs (AMD EPYC).", "Our DFT code, r²SCAN DFPT Γ-point phonons, permittivity and Born charges with their ground state (8 atoms, 100 k-points, further k-points of its own for the field's response): 45 s on 16 vCPUs (AMD EPYC).", "pydefect, finite-size charge corrections, 9 runs: 2 to 4 s each on 4 vCPUs, summing to 25 s.", "Its runs, timed or not, include those on the perfect crystal, and any on an element, but not those behind its hull of competing phases."]}}